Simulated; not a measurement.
{"formula": "Rb2ThMo3O12", "space_group": "C2/c", "property": "electronic permittivity and Born charges", "method": {"name": "HSE06 perturbation theory, with the ions held, on the structure from r²SCAN", "program": "dft", "known_error": "In our tests of HSE06 on 19 crystals without moments, the electronic permittivity was typically 2% from the measured one, and at worst 35% too low."}, "notes": ["The indices and the reflectance, at normal incidence, hold well below the gap and above the vibrations, and the polarisability is by Clausius and Mossotti's relation. A single permittivity is a mean over directions, and the single index and the reflectance follow from the mean electronic permittivity. The principal indices are listed lowest first, and the birefringence is their spread.", "Tensors have x along a and y in the plane of a and b, and a Born tensor is that of the atom at its site's listed position, with a row for each direction of the field. An element's sites are numbered in the structure's order.", "The structure's stability wasn't tested in HSE06.", "The values leave out spin–orbit coupling.", "The remaining notes are on the crystal's structure and ground state.", "In a wide-gap oxide of Ti, V, Nb, Ta, Mo or W, the gap in r²SCAN is typically 0 to 15% below the measured edge of absorption, by our tests."], "values": {"electronic_permittivity": 3.19, "refractive_index": 1.79, "principal_refractive_indices": [1.747, 1.777, 1.834], "birefringence": 0.087, "reflectance_below_the_gap": 0.08, "electronic_polarisability_Å3_per_formula_unit": 30.0, "electronic_permittivity_tensor": [[3.11, 0, -0.12], [0, 3.16, 0], [-0.12, 0, 3.3]], "born_charges_e": [{"site": "Rb", "mean": 1.45, "tensor": [[1.64, -0.2, 0.01], [-0.22, 1.39, 0.03], [0.15, 0, 1.31]]}, {"site": "Th", "mean": 5.7, "tensor": [[5.0, 0, -0.97], [0, 5.35, 0], [-0.59, 0, 6.76]]}, {"site": "Mo1", "mean": 4.17, "tensor": [[3.56, 0, 0.05], [0, 4.99, 0], [-0.67, 0, 3.96]]}, {"site": "Mo2", "mean": 4.33, "tensor": [[4.22, 0.04, -0.37], [0.19, 4.0, -0.05], [-0.5, -0.35, 4.78]]}, {"site": "O1", "mean": -2.14, "tensor": [[-1.33, -0.64, 0.76], [-0.63, -2.6, 1.51], [0.76, 1.63, -2.48]]}, {"site": "O2", "mean": -2.2, "tensor": [[-1.81, 0.42, -0.77], [0.48, -1.83, 0.22], [-0.97, 0.4, -2.96]]}, {"site": "O3", "mean": -1.44, "tensor": [[-1.39, 0.66, -0.62], [0.99, -1.69, 0.79], [-0.59, 0.56, -1.23]]}, {"site": "O4", "mean": -1.95, "tensor": [[-2.64, -0.49, 1.25], [-0.65, -1.33, 0.53], [1.49, 0.38, -1.9]]}, {"site": "O5", "mean": -1.46, "tensor": [[-1.72, 1.09, 0.66], [0.82, -1.59, -0.5], [0.67, -0.5, -1.09]]}, {"site": "O6", "mean": -1.52, "tensor": [[-1.26, -0.41, -0.46], [-0.48, -1.52, -0.78], [-0.4, -0.91, -1.79]]}]}, "structure": {"cell": {"a": 18.274, "b": 12.514, "c": 5.38, "beta": 104.75}, "sites": [["Rb", "8f", 0.1676, 0.122, 0.4299], ["Th", "4e", 0, 0.3754, 0.25], ["Mo", "4e", 0, 0.8476, 0.25], ["Mo", "8f", 0.1518, 0.3958, 0.8938], ["O", "8f", 0.0392, 0.2338, 0.5345], ["O", "8f", 0.0713, 0.4603, 0.6476], ["O", "8f", 0.0723, 0.072, 0.9211], ["O", "8f", 0.1056, 0.3203, 0.0951], ["O", "8f", 0.2017, 0.3071, 0.7581], ["O", "8f", 0.2148, 0.4777, 0.1068]], "relaxed_in": "r²SCAN", "starting_structure": "a measured one from the Crystallography Open Database"}, "ground_state": {"method": "r²SCAN", "program": "dft", "energy_above_hull_meV_per_atom": 0, "magnetic_order": "none"}, "run_times": {"this_property": ["HSE06 single point (36 atoms, 9 k-points): 52 s on 16 vCPUs (Intel Xeon).", "HSE06 DFPT permittivity and Born charges with their ground state (36 atoms, 9 k-points, further k-points of its own for the field's response): 3.6 min on 32 vCPUs (Intel Xeon).", "Together these used 2.2 vCPU-hours."]}}